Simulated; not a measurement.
{"formula": "Ba2Pd3CuSb4", "space_group": "P-4m2", "property": "Mössbauer parameters", "of": {"nucleus": "121Sb"}, "method": {"name": "r²SCAN", "program": "dft", "known_error": "In our tests its isomer shifts missed 16 measured ones by 0.5 mm/s on average, and its quadrupole couplings missed 83 measured ones of various elements, three of them Sb's, by 10% in the median."}, "notes": ["The parameters are for atoms at rest. Velocities are for the γ ray of 37.13 keV. The coupling is eQVzz, for the ground level's tabulated quadrupole moment Q of −543 mb (Stone, IAEA, INDC(NDS)-0833, 2021). A site's number counts its element's sites in the structure's order.", "The isomer shift is against InSb, from the density at the nucleus by a straight line that is fitted to the measured shifts of 16 sites. In our tests that line put InSb itself at +0.47 mm/s, and not at zero. How well it ranks similar crystals hasn't been tested.", "Spin–orbit coupling is left out, which can move the gradients at and beside Sb. In our tests it moved some heavy elements' by next to nothing, and Bi's in Bi₂Se₃ by over half."], "caution": "Some of these results are doubtful; see the notes after them.", "values": {"sites": {"Sb1": {"isomer_shift_mm_per_s": -0.76, "quadrupole_coupling_mm_per_s": 10.58, "Vzz_1e21_V_per_m2": -24.1, "asymmetry": 0, "Vzz_axis": "along c"}, "Sb2": {"isomer_shift_mm_per_s": -0.82, "quadrupole_coupling_mm_per_s": 10.13, "Vzz_1e21_V_per_m2": -23.1, "asymmetry": 0, "Vzz_axis": "along c"}, "Sb3": {"isomer_shift_mm_per_s": 1.01, "quadrupole_coupling_mm_per_s": -1.85, "Vzz_1e21_V_per_m2": 4.23, "asymmetry": 0.38, "Vzz_axis": "along c (towards a neighbouring Pd)"}}, "mean_isomer_shift_mm_per_s": 0.11}, "structure": {"cell": {"a": 4.744, "c": 10.832}, "sites": [["Ba", "2g", 0, 0.5, 0.2423], ["Pd", "1a", 0, 0, 0], ["Pd", "2g", 0, 0.5, 0.6235], ["Cu", "1b", 0.5, 0.5, 0], ["Sb", "1c", 0.5, 0.5, 0.5], ["Sb", "1d", 0, 0, 0.5], ["Sb", "2g", 0, 0.5, 0.8769]], "relaxed_in": "r²SCAN", "starting_structure": "a calculated one from the Alexandria database"}, "ground_state": {"method": "r²SCAN", "program": "dft", "energy_above_hull_meV_per_atom": 6, "magnetic_order": "none"}, "notes_on_the_results": {"notes": ["At Sb3, a coarser mesh of k-points changes the quadrupole coupling by 0.12 mm/s.", "By Löwdin's projections, Sb1's valence shell holds 1.63 s and 3.35 p electrons, of which the p orbital along the axis of Vzz holds 1.28 electrons, and the two across it 1.03 each on average; Sb2's valence shell holds 1.64 s and 3.34 p electrons, of which the p orbital along the axis of Vzz holds 1.27 electrons, and the two across it 1.04 each on average; Sb3's valence shell holds 1.57 s and 3.69 p electrons, of which the p orbital along the axis of Vzz holds 1.20 electrons, and the two across it 1.25 each on average. These counts move charge from anions to cations, so they compare only between sites with like neighbours, and to about 0.03 electron. In our tests such counts followed large changes of a gradient, but not always those of about 10%. In a few test crystals an s electron was worth about −19 mm/s of shift, and a p electron +1."]}, "run_times": {"this_property": ["r²SCAN single point with electric field gradients, 2 runs (10 atoms): 25 s (768 k-points) and 39 s (1,620 k-points) on 16 vCPUs (AMD EPYC).", "r²SCAN single point (10 atoms, 384 k-points): 63 s on 4 vCPUs (AMD EPYC).", "Together these used 21 vCPU-minutes."]}}